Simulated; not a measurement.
{"formula": "HgIn2Te4", "space_group": "I-42m", "property": "the elastic constants, and the bulk, shear and Young's moduli", "method": {"name": "small strains, starting from the crystal as relaxed in r²SCAN+rVV10", "program": "our DFT code", "run_in": "r²SCAN+rVV10", "as_run": ["Our DFT code strained the relaxed crystal, in r²SCAN+rVV10."], "in_general": "The cell is strained slightly along each independent direction, its atoms are relaxed, and the elastic constants are read from the stresses, in the ground state's own method and magnetic order. The moduli are Hill's means for a dense polycrystal at 0 K. They say how a perfect crystal gives at first, and nothing of when it yields or breaks. Our DFT code, VASP or ABINIT gives the forces and stresses, and our own scripts fit the constants to them. Outside our DFT code they also relax the atoms, and they correct VASP's stress for its cutoff.", "caveats": ["Two orderings of Hg and In have been reported. This is the one in I-42m, and the one in I-4 is calculated apart."]}, "notes": ["Our DFT code strained the relaxed crystal, in r²SCAN+rVV10."], "structure": {"cell": {"a": 6.217, "c": 12.663}, "sites": [["Hg", "2a", 0, 0, 0], ["In", "4d", 0, 0.5, 0.25], ["Te", "8i", 0.2794, 0.2794, 0.1131]], "relaxed_in": "r²SCAN+rVV10", "starting_structure": "a guess, made by ordering Hg and In as in a defect stannite, in the cell of an entry of the Crystallography Open Database"}, "values": {"bulk_modulus_in_GPa": 30, "shear_modulus_in_GPa": 15, "Young's_modulus_in_GPa": 39}, "notes_on_the_results": {"notes": ["Elastic constants in GPa (atoms relaxed under strains of about 1%, x along a and y in the plane of a and b): C₁₁ = 43.4, C₁₂ = 28.7, C₁₃ = 22.3, C₃₃ = 40.7, C₄₄ = 19.4, C₆₆ = 26.0.", "A polycrystal, by Hill's mean: bulk modulus 30.3 GPa, shear modulus 15.0 GPa, Young's modulus 38.6 GPa, Poisson's ratio 0.29."]}, "run_times": {"this_calculation": ["Our DFT code, r²SCAN+rVV10 relaxation in a fixed cell for the elastic constants, 5 runs (7 atoms, 200 k-points): from 9 s (1 step) to 2.1 min (5 steps) on 16 vCPUs, summing to 5.5 min."]}}